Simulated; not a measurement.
{"formula": "K2Cr2SnS6", "space_group": "C2/m", "property": "altermagnetism and spin splitting", "method": {"name": "r²SCAN", "program": "dft", "known_error": "Its classing of a given order agreed with a second analysis for all 137 antiferromagnets in our tests, so it is as sure as the calculated order and structure."}, "notes": ["The values leave out spin–orbit coupling.", "The remaining notes are on the crystal's structure and ground state.", "r²SCAN can choose the wrong magnetic order, or give one to a crystal that really has none."], "caution": "The crystal's structure or ground state is in some doubt; see the notes after the results.", "structure": {"cell": {"a": 6.255, "b": 10.884, "c": 7.7, "beta": 105.17}, "sites": [["K", "4g", 0, 0.1641, 0], ["Cr", "4h", 0, 0.3329, 0.5], ["Sn", "2c", 0, 0, 0.5], ["S", "4i", 0.289, 0, 0.3185], ["S", "8j", 0.2321, 0.1742, 0.6794]], "relaxed_in": "r²SCAN", "starting_structure": "a calculated one from the Alexandria database"}, "values": {"is_altermagnet": false, "largest_spin_moment_within_a_sphere_μB": 2.77}, "ground_state": {"method": "r²SCAN", "program": "dft", "energy_above_hull_meV_per_atom": 0, "magnetic_order": "antiferromagnetic"}, "notes_on_the_results": {"notes": ["In the calculated order, spins are parallel out to 3.61 Å, and opposed in all of the Cr–Cr pairs at 3.64 Å. The real crystal's pattern can be another.", "It isn't an altermagnet, since a translation takes one spin's atoms to the other's, which makes the two spins' bands the same at every k-point. None of the orders that were searched is one.", "The remaining notes are on the crystal's structure and ground state.", "Without a U, the gap in r²SCAN of a compound with moments on an open d shell can be several times too narrow."]}}